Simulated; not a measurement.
{"formula": "Pr2ZrSe5", "space_group": "Pnma", "property": "electric field gradients and quadrupole couplings", "method": {"name": "r²SCAN", "program": "our DFT code", "known_error": "In our tests on 74 crystals, 83 quadrupole couplings of various elements lay typically 10% from the measured ones, and within 25% four times in five, though small ones can be far off."}, "notes": ["The gradients are for atoms at rest. Vzz is the tensor's principal value of largest size. A coupling is the size of eQVzz/h, for the isotope's tabulated quadrupole moment Q (Stone, IAEA, INDC(NDS)-0833, 2021). A site's number counts its element's sites in the structure's order.", "Any hyperfine field from the 4f moments of Pr is left out.", "The remaining notes are on the crystal's structure and ground state.", "Pr is calculated as trivalent, with its 4f electrons held in the core, so their moment and levels are left out. Its PAW file is pslibrary's, regenerated with an added f projector that was set by agreement with VASP."], "caution": "Some of these results are doubtful; see the notes after them.", "structure": {"cell": {"a": 12.275, "b": 8.377, "c": 7.776}, "sites": [["Pr", "8d", 0.1771, 0.0024, 0.0338], ["Zr", "4c", 0.4926, 0.25, 0.077], ["Se", "4c", 0.2062, 0.25, 0.321], ["Se", "4c", 0.3176, 0.25, 0.8412], ["Se", "4c", 0.4953, 0.25, 0.4441], ["Se", "8d", 0.0859, 0.0364, 0.6647]], "relaxed_in": "r²SCAN", "starting_structure": "a calculated one from the Materials Project"}, "values": {"sites": {"Pr": {"Vzz_1e21_V_per_m2": null}, "Zr": {"Vzz_1e21_V_per_m2": -4.57, "asymmetry": 0.97, "Vzz_axis": "along b", "isotope": "91Zr", "quadrupole_coupling_size_MHz": 19.4, "highest_NQR_line_MHz": 5.17}, "Se1": {"Vzz_1e21_V_per_m2": 3.82, "asymmetry": 0.97}, "Se2": {"Vzz_1e21_V_per_m2": 2.3, "asymmetry": 0.79}, "Se3": {"Vzz_1e21_V_per_m2": -1.88, "asymmetry": 0.96}, "Se4": {"Vzz_1e21_V_per_m2": 5.21, "asymmetry": 0.62}}}, "ground_state": {"method": "r²SCAN", "program": "our DFT code", "energy_above_hull_meV_per_atom": 0, "magnetic_order_without_4f_moments": "none"}, "notes_on_the_results": {"notes": ["In 10²¹ V/m², Vzz comes out as +6.05 (asymmetry 0.27) at Pr. That isn't given as a value, since the 4f electrons are frozen as a round shell, which leaves out their own gradient.", "Where the asymmetry is near 1, Vzz's sign and axis say little.", "The remaining notes are on the crystal's structure and ground state.", "At its size, the gap in r²SCAN is typically 20 to 40% too narrow, by our tests, and can be under half the real one."]}, "run_times": {"this_property": ["Our DFT code, r²SCAN single point with electric field gradients (32 atoms, 75 k-points): 32 s on 16 vCPUs (AMD EPYC)."]}}